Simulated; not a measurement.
{"formula": "Ca3Cu3(AsO4)4", "space_group": "C2", "property": "magnetic ordering temperature, exchange couplings and magnons", "method": {"name": "r²SCAN+U (U = 3 eV on Cu) fit to collinear orders' energies, with a classical Monte Carlo", "program": "The DFT code and UppASD 6.0.2", "known_error": "Our tests had too few crystals with such spins to give its error."}, "notes": ["These values belong to the calculated collinear order, which may well not be the real one, and another order would have others.", "The couplings are from the energies of collinear orders, with the relaxed crystal held. 13 runs were made, in cells of up to 52 atoms. The k-meshes have 16 to 36 points.", "Without a U, this fit gave KCuF₃ five times its measured temperature, so with spins on Cu its temperatures may be far too high.", "The model leaves out anisotropy, which can hold a collinear order against a small gain.", "The Curie–Weiss temperature is much rougher than an ordering temperature, and can have the wrong sign where couplings compete.", "A coupling's neighbours are the number of such pairs that an atom of its first site has, on average.", "With the same couplings, quantum spins S would have mean-field and Curie–Weiss temperatures (S + 1)/S times as large as these classical ones.", "With a U the couplings and magnons may still be too strong. Classical spins order too low, which can hide that in the temperature.", "An element's sites are numbered as they come in the structure.", "The remaining notes are on the crystal's structure and ground state.", "In our tests on ten oxides and oxychlorides of divalent Cu, the gap in r²SCAN with a U missed measured ones by 0.4 eV on average, and was from 1.0 too narrow to 0.4 too wide.", "r²SCAN+U can choose the wrong magnetic order, or give one to a crystal that really has none."], "caution": "Some of these results are doubtful; see the notes after them.", "structure": {"cell": {"a": 16.915, "b": 5.089, "c": 9.187, "beta": 117.06}, "sites": [["Ca", "2a", 0, 0, 0], ["Ca", "4c", 0.2298, 0.4942, 0.7057], ["Cu", "2b", 0, 0.5003, 0.5], ["Cu", "4c", 0.1196, 0.018, 0.7948], ["As", "4c", 0.0957, 0.0177, 0.4334], ["As", "4c", 0.158, 0.5068, 0.0359], ["O", "4c", 0.0035, 0.0469, 0.2526], ["O", "4c", 0.0897, 0.228, 0.5756], ["O", "4c", 0.0966, 0.6616, 0.1067], ["O", "4c", 0.0982, 0.7184, 0.5157], ["O", "4c", 0.1433, 0.6146, 0.8505], ["O", "4c", 0.1453, 0.1739, 0.0318], ["O", "4c", 0.1865, 0.0983, 0.4202], ["O", "4c", 0.2358, 0.069, 0.8171]], "relaxed_in": "r²SCAN+U (U = 3 eV on Cu)", "starting_structure": "a calculated one from the Open Quantum Materials Database"}, "values": {"curie_temperature_K": null, "mean_field_temperature_K": null, "curie_weiss_temperature_K": -20, "model_keeps_the_order": false, "magnon_bandwidth_meV": null, "mean_spins_with_what_they_induce_μB": {"Cu1": 1.0, "Cu2": 1.0}, "chief_couplings": [{"pair": "Cu1–Cu2", "distance_Å": 3.53, "neighbours": 2, "spins": "opposed", "J_meV": -3.4}, {"pair": "Cu1–Cu2", "distance_Å": 3.66, "neighbours": 2, "spins": "opposed", "J_meV": 0.01}, {"pair": "Cu2–Cu2", "distance_Å": 5.0, "neighbours": 2, "spins": "parallel", "J_meV": 0.03}, {"pair": "Cu2–Cu2", "distance_Å": 5.09, "neighbours": 1, "spins": "parallel", "J_meV": -0.28}, {"pair": "Cu2–Cu2", "distance_Å": 5.09, "neighbours": 2, "spins": "parallel", "J_meV": 0.16}, {"pair": "Cu1–Cu1", "distance_Å": 5.09, "neighbours": 2, "spins": "parallel", "J_meV": -0.91}]}, "ground_state": {"method": "r²SCAN+U", "program": "dft", "energy_above_hull_meV_per_atom": 21, "magnetic_order": "ferrimagnetic", "kind_of_order_is_decided_in_this_method": false}, "notes_on_the_results": {"notes": ["They are fitted to E = −Σ J e·e over pairs of unit vectors, so a positive J favours parallel spins. There are 7 couplings, out to 6.7 Å, which take in those of longer bonds. Of the couplings, 1 is too small to tell from none, and taken as none. The fit misses the energies by 0.01 meV per spin, where those energies span 4.9 meV per spin. One of the orders lies 0.38 meV per spin below the calculated order.", "All of one atom's couplings add up to: Cu1 +4.95, Cu2 +3.49 meV. In such a sum each counts as positive where it favours this order. In the model, parallel spins lie 4.5 meV per spin above this order, with the structure held.", "Cooled in UppASD, the model ends in a spiral or canted state, 0.39 meV per spin below this order. That gain is 16.4% of the cooled state's energy. In that state the Cu2–Cu2 pairs at 5.09 Å that are parallel in this order have a mean cosine of −0.33, and the Cu1–Cu1 pairs at 5.09 Å that are parallel in this order have a mean cosine of −1.00.", "In a classical Monte Carlo (UppASD) it is disordered even at a twenty-fifth of the 22 K of mean field, so no ordering temperature or magnons are given. Its couplings of over a twentieth of the strongest join the spins only into chains. In a ferrimagnet the Curie–Weiss temperature describes only the susceptibility far above the transition, and says little about the transition itself.", "The remaining notes are on the crystal's structure and ground state.", "The crystal lies 21 meV per atom above another structure of this formula, a measured one (COD 2002708) in space group P2_1/c.", "The magnetic order is undecided, since the lowest states are too close to rank with confidence.", "The gap depends on the order: in r²SCAN+U and on the same k-points, another state, with opposed spins and no net moment, has a gap that is 0.06 eV wider."]}, "run_times": {"this_property": ["r²SCAN+U single point, 13 runs (spin-polarised): from 25 s (26 atoms, 36 k-points) to 82 s (52 atoms, 18 k-points) on 16 vCPUs (Intel Xeon), summing to 13 min.", "UppASD, classical Heisenberg Monte Carlo temperature scan with the model's ground state (3 spins and 10 couplings per cell, supercells of some thousands of spins): 9 s on 16 vCPUs (Intel Xeon).", "Together these used 3.4 vCPU-hours."]}}